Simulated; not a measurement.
{"formula": "SbAs2", "space_group": "C2/m", "property": "one free layer's structure and bands, and the energy to peel it off the crystal", "method": {"name": "r²SCAN+rVV10", "program": "dft", "known_error": "In our tests its exfoliation energies lay within the wide scatter of measurements for three crystals and 35% under the one measurement for a fourth, and of gapless layers only graphene has been compared, whose work function it put 0.3 eV too low."}, "notes": ["The layer's values leave out spin–orbit coupling.", "The layer was relaxed with about 14 Å of vacuum between its images, keeping its symmetry, and wasn't tested for distortions or unstable vibrations. Its cell is converged to about 0.3% by its stress, with any steps made between relaxations in fixed cells.", "The space group and the ground state are the bulk crystal's, as are the sizes of the errors in the later notes, though their warnings about the method hold for the layer too."], "caution": "Some of these results are doubtful; see the notes after them.", "values": {"exfoliation_energy_meV_per_Å2": 23.3, "exfoliation_energy_meV_per_atom": 116, "layer_band_gap_eV": 0.0, "layer_states_at_fermi_level_per_eV_per_atom": 0.1, "layer_work_function_eV": 4.94, "layer_magnetic_order": "none", "layer_thickness_between_outermost_nuclei_Å": 3.04, "layer_strain_when_freed_percent": {"least": -0.2, "greatest": 0.1}, "layer_spacing_in_the_crystal_Å": 5.5, "shortest_contact_between_layers_Å": 3.61}, "structure": {"free_layer": {"layer_group_in_its_standard_setting": "p2/m11", "cell": {"a": 3.43, "b": 8.675, "gamma": 90.0}, "columns": ["element", "x", "y", "height_Å"], "atoms": [["Sb", 0.0, 0.1373, -0.79], ["Sb", 0.0, 0.8627, 0.79], ["As", 0.0, 0.7096, -1.52], ["As", 0.5, 0.5143, -1.215], ["As", 0.5, 0.4857, 1.215], ["As", 0.0, 0.2904, 1.52]], "relaxed_in": "r²SCAN+rVV10"}, "bulk_crystal": {"cell": {"a": 11.931, "b": 3.426, "c": 8.688, "beta": 112.83}, "sites": [["Sb", "4i", 0.0657, 0, 0.1761], ["As", "4i", 0.1451, 0, 0.7815], ["As", "4i", 0.3875, 0, 0.431]], "relaxed_in": "r²SCAN+rVV10", "starting_structure": "a calculated one from the Alexandria database"}}, "ground_state": {"method": "r²SCAN+rVV10", "program": "dft", "energy_above_hull_meV_per_atom": 91, "magnetic_order": "none"}, "notes_on_the_results": {"notes": ["The shortest contact between the crystal's layers is Sb–As, which may be partly a chemical bond, unlike those in the van der Waals crystals of our tests.", "The remaining notes are on the crystal's structure and ground state.", "Another structure of this formula, one from Alexandria in space group C2/m too but with its atoms arranged differently, lies 48 meV per atom below the crystal."]}, "run_times": {"this_property": ["r²SCAN+rVV10 single point, 3 runs (6 atoms, 1,344 k-points): 29 to 49 s each on 16 vCPUs (Intel Xeon), summing to 1.8 min.", "r²SCAN+rVV10 single point, 2 runs (6 atoms, 112 k-points, cell with vacuum): 23 to 25 s each on 4 vCPUs (Intel Xeon).", "r²SCAN+rVV10 relaxation in a fixed cell, 4 runs (6 atoms, 112 k-points, cell with vacuum): from 12 s (4 steps) to 34 s (7 steps) on 16 vCPUs (Intel Xeon), summing to 74 s.", "r²SCAN+rVV10 single point with band energies (6 atoms, 112 k-points, bands at 156 k-points, cell with vacuum): 10 s on 16 vCPUs (AMD EPYC).", "Together these used 54 vCPU-minutes."]}}